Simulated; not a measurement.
{"formula": "Ag2BiCuF8", "space_group": "P-1", "property": "magnetic moments under pressure", "method": {"name": "r²SCAN, from cells of slightly less and more volume with the shape and atoms relaxed, at 0 K", "program": "dft", "known_error": "In our tests of r²SCAN on three strongly magnetic metals, the net moment's fall with pressure was within 12% of the measured one in two of them, but three times too small in YFe₂, and in 29 crystals whose d ln m/d ln V was 1 or more, another meta-GGA found no magnetic order in half, and typically differed by a factor of two in the rest."}, "notes": ["The values leave out spin–orbit coupling.", "The remaining notes are on the crystal's structure and ground state.", "Without a U, r²SCAN can turn an insulating oxide or halide with moments into a metal.", "r²SCAN can give a metal moments that are too large, or that the real one lacks, and can choose the wrong order."], "values": {"log_moment_slope_with_log_volume": 0.09, "hydrostatic_bulk_modulus_GPa": 69.0}, "structure": {"cell": {"a": 4.029, "b": 5.328, "c": 7.884, "alpha": 88.14, "beta": 89.55, "gamma": 86.7}, "sites": [["Ag", "2i", 0.4726, 0.4872, 0.2689], ["Bi", "1a", 0, 0, 0], ["Cu", "1b", 0, 0, 0.5], ["F", "2i", 0.0378, 0.1451, 0.2822], ["F", "2i", 0.036, 0.3396, 0.8147], ["F", "2i", 0.3686, 0.7637, 0.4693], ["F", "2i", 0.4965, 0.7717, 0.9479]], "relaxed_in": "r²SCAN", "starting_structure": "a calculated one from the Alexandria database"}, "ground_state": {"method": "r²SCAN", "program": "dft", "energy_above_hull_meV_per_atom": 59, "magnetic_order": "ferrimagnetic"}, "notes_on_the_results": {"notes": ["With 2% less and more volume (steps of 0.02 in ln V), and the shape and atoms relaxed, in the same magnetic order, the pressure changes by +1.46 and −1.30 GPa, which is a bulk modulus of 69.0 GPa. Each 1% of volume changes a by 0.34%, b by 0.32% and c by 0.36%, and the angles too.", "The integral of the spin density's size, which is 0.16 μB per atom, changes by −0.19% when squeezed and by +0.17% when stretched, so d ln m/d ln V is 0.09.", "The remaining notes are on the crystal's structure and ground state.", "The ground state's Fermi level lies about 0.3 eV below a gap of about 1.1 eV, with 1 hole between them for every 12 atoms."]}, "run_times": {"this_property": ["r²SCAN relaxation in a fixed cell, 11 runs (12 atoms, 560 k-points, spin-polarised): from 61 s (2 steps) to 2.9 min (6 steps) on 16 vCPUs (AMD EPYC), summing to 18 min."]}}